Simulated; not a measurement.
{"formula": "Cu2InAlSe4", "space_group": "I-4", "property": "point defect", "of": {"defect": "In vacancy"}, "method": {"name": "r²SCAN supercell at one k-point, searched from several starting structures in PBEsol, corrected for its size, and set against HSE06's band edges", "program": "VASP 6.6.1, with our DFT code for the band edges and the permittivity, and pydefect 0.10.1 for the correction"}, "notes": ["Charges from +1 to −3 were calculated, in a supercell of 48 atoms whose images lie 10.7 Å apart. There, at one mean-value k-point, away from Γ, VASP relaxed 25 defect structures with PBEsol, and then, with r²SCAN, the best at each charge that the defect held. A relaxation stops, often at its first step in the second functional, once it is predicted to gain under 4 meV more in the first or 8 meV in the second, and that gain is counted. One that runs out of steps may have up to 50 meV left. The size correction (after Kumagai and Oba) uses a static permittivity of 10.8 to 11.3 by axis.", "The remaining notes are on the crystal's structure and ground state.", "r²SCAN puts Cu's and Ag's filled d levels too high, so such a compound's gap is typically 0.6 to 1.1 eV too narrow, and can close."], "caution": "Some of these results are doubtful; see the notes after them.", "values": {"host_band_gap_eV": 1.47, "stable_charges": [0, -1, -2, -3], "further_charges_may_be_stable": true, "transition_levels": [{"charges": "0/-1", "above_valence_band_eV": null, "below_conduction_band_eV": null}, {"charges": "-1/-2", "above_valence_band_eV": null, "below_conduction_band_eV": null}, {"charges": "-2/-3", "above_valence_band_eV": null, "below_conduction_band_eV": null}], "formation_energy_with_fermi_level_at_valence_band_top_eV": {"0": 2.5, "-1": null, "-2": null, "-3": 4.33}, "formation_energy_with_fermi_level_in_mid_gap_eV": null, "growth_for_these_energies": {"favours_the_defect": "most", "chemical_potentials_from_elements_at_0_K_eV": {"In": -1.78}, "in_equilibrium_with": ["elemental Se", "solid CuInSe₂ from the Materials Project", "solid Cu₂InSe₃ from OQMD"]}, "opposite_growth": {"chemical_potentials_from_elements_at_0_K_eV": {"In": -0.49}, "in_equilibrium_with": ["elemental Cu", "solid CuInSe₂ from the Materials Project", "solid InSe from the Materials Project"], "adds_to_formation_energy_eV": 1.29}, "unpaired_electrons": {"0": 1, "-1": null, "-2": 1, "-3": 0}}, "structure": {"cell": {"a": 5.697, "c": 11.364}, "sites": [["Cu", "2a", 0, 0, 0], ["Cu", "2c", 0, 0.5, 0.25], ["In", "2b", 0, 0, 0.5], ["Al", "2d", 0, 0.5, 0.75], ["Se", "8g", 0.2337, 0.2368, 0.8681]], "relaxed_in": "r²SCAN", "starting_structure": "a calculated one from the Materials Project"}, "ground_state": {"method": "r²SCAN", "program": "our DFT code", "energy_above_hull_meV_per_atom": 4, "magnetic_order": "none"}, "notes_on_the_results": {"notes": ["Aligned by the mean electrostatic potential, HSE06's valence-band top lies 0.64 eV below r²SCAN's, and its conduction-band bottom 0.13 eV above r²SCAN's, whose gap is 0.70 eV with the supercell's settings. Unless it is said below, a deep level stays put while those edges move, so its depth changes by that edge's shift.", "At a charge of 0, −1 and −2 the hole has a wide orbital made of the band's own states, so that hole's energy is counted from the valence-band top, and moves with it from r²SCAN to HSE06. It isn't clear whether one of its orbitals shifts with a band edge from r²SCAN to HSE06, which leaves its donor level, its acceptor level, its formation energy and its level (−2/−3) unsettled.", "At a charge of −3, its 4 nearest Se (at first 2.61 Å away) move about 0.2 Å inwards. At a charge of −2, with one unpaired electron and 56% of the atoms' spin on two Se and five Cu, its 4 nearest Se (at first 2.61 Å away) move about 0.2 Å inwards. At a charge of −1, with two unpaired electrons, its 4 nearest Se (at first 2.61 Å away) move about 0.2 Å inwards. At a charge of 0, with one unpaired electron and 64% of the atoms' spin on two Se and four Cu, its 4 nearest Se (at first 2.61 Å away) move by 0.1 to 0.7 Å inwards, and two Se have formed a bond of 2.55 Å.", "These energies put the crystal 4 meV per atom above its competing phases of other formulas, which is within the functional's error, so it is taken as level with them, which narrows the chemical potentials' range or fixes them.", "At a charge of −3 the defect can capture a hole from the valence-band top, which frees 0.89 eV. Its luminescence isn't settled, since its level (−2/−3) turns on whether one of its orbitals moves with a band edge, which is in doubt, so these numbers are only for information. The atoms then move, by 0.9 amu^½ Å in mass-weighted distance, and give 0.06 eV to phonons, so the emission peaks at 0.83 eV. Of that relaxation, 0.04 eV is the correction for the cell's size, mostly for the ions' polarisation beyond it. The motion and its forces are only those within the cell. They relax too little within the cell for the phonons' energy to be told from noise, but by a classical estimate the band is 0.13 eV wide at half its height at 300 K. As it came, that energy is 33 meV, for a Huang–Rhys factor of 1.8, which is only for information. The two states' parabolas cross 2.9 eV up, which is the classical barrier to capture without light. Any error in HSE06's gap passes into these energies.", "At a charge of −1 or above, the vacancy's holes can bond the anions around it in many ways. So further starting structures brought those anions together, or moved one towards the empty site. The most promising new structures, if any, were also relaxed in r²SCAN, and count where it finds them clearly lower. A still lower one isn't ruled out. The spin isn't settled, since with no unpaired electrons the charge of −1 lies only about 0.05 eV higher than with two.", "With the Fermi level at the valence-band top, Cu on In's site and a distant vacancy of Cu together cost 1.8 eV less, so there this vacancy may turn into such a pair.", "These numbers aren't settled, and are only for information. With the Fermi level at the valence-band top, the formation energy came out at 2.96 eV at a charge of −1 and 3.44 eV at −2. Counted from the valence-band top, the runs put the level (0/−1) at 0.46 eV, the level (−1/−2) at 0.48 eV and the level (−2/−3) at 0.89 eV. In mid-gap the formation energy came out at 1.97 eV.", "With the Fermi level at the valence-band top, the formation energy is 2.64 eV at a charge of +1. By these runs that charge is never stable, and in a larger cell the defect may not keep it.", "With the Fermi level less than 0.02 eV below the conduction-band bottom its energy is below zero, so it would form until it had pushed the Fermi level back.", "The size correction reaches 2.5 eV, so the energy at a charge of −3 is less sure. Each charge's spin was chosen at a k-point that splits degenerate levels, and in PBEsol unless another came close there, so a higher one may be the true one."], "on_the_method": {"known_error": "This sort of defect wasn't checked systematically, but donors' levels deeper than 0.1 eV were 0.4 eV from measured ones on average, and anion vacancies' 0.6 eV; formation energies were 0.5 eV off for Schottky and Frenkel pairs, nearly all in halides, and a like calculation of neutral oxygen vacancies was 0.8 eV off."}}, "run_times": {"this_property": ["Our DFT code, r²SCAN single point (8 atoms, 4×4×4 k-mesh): 9 s on 4 vCPUs (Intel Xeon Platinum 8488C).", "Our DFT code, HSE06 single point (8 atoms, 75 k-points): 30 s on 16 vCPUs (Intel Xeon).", "Our DFT code, r²SCAN single point with band energies (8 atoms, 5×5×5 k-mesh, bands at 4 k-points): 11 s on 4 vCPUs (Intel Xeon 6975P-C).", "Our DFT code, r²SCAN DFPT Γ-point phonons, permittivity and Born charges with their ground state (8 atoms, 200 k-points, further k-points of its own for the field's response): 2.2 min on 16 vCPUs (AMD EPYC).", "pydefect, finite-size charge corrections, 29 runs: 1 to 3 s each on 4 vCPUs (AMD EPYC), summing to 54 s.", "Its runs, timed or not, include those on the perfect crystal, and any on an element, but not those behind its hull of competing phases."]}}